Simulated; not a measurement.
{"formula": "TiAg3", "space_group": "P4/nmm", "property": "electric field gradients and quadrupole couplings", "method": {"name": "r²SCAN", "program": "dft", "known_error": "In our tests on 74 crystals, 83 quadrupole couplings of various elements lay typically 10% from the measured ones, and within 25% four times in five, though small ones can be far off."}, "notes": ["The gradients are for atoms at rest. Vzz is the tensor's principal value of largest size. A coupling is the size of eQVzz/h, for the isotope's tabulated quadrupole moment Q (Stone, IAEA, INDC(NDS)-0833, 2021). A site's number counts its element's sites in the structure's order."], "caution": "Some of these results are doubtful; see the notes after them.", "structure": {"origin_choice": 2, "cell": {"a": 2.887, "c": 16.514}, "sites": [["Ti", "2c", 0.25, 0.25, 0.0575], ["Ag", "2c", 0.25, 0.25, 0.3121], ["Ag", "2c", 0.25, 0.25, 0.5626], ["Ag", "2c", 0.25, 0.25, 0.8142]], "relaxed_in": "r²SCAN", "starting_structure": "a calculated one from the Alexandria database"}, "values": {"sites": {"Ti": {"Vzz_1e21_V_per_m2": -0.05, "asymmetry": 0.0, "Vzz_axis": "along c", "isotope": "49Ti", "quadrupole_coupling_size_MHz": 0.275, "highest_NQR_line_MHz": 0.059}, "Ag1": {"Vzz_1e21_V_per_m2": 1.6, "asymmetry": 0.0}, "Ag2": {"Vzz_1e21_V_per_m2": -0.75, "asymmetry": 0.0}, "Ag3": {"Vzz_1e21_V_per_m2": -2.84, "asymmetry": 0.0}}}, "ground_state": {"method": "r²SCAN", "program": "dft", "energy_above_hull_meV_per_atom": 2, "magnetic_order": "none"}, "notes_on_the_results": {"notes": ["At Ti, a coarser mesh of k-points changes the gradient by 20%.", "At Ag1, Ag2 and Ag3, a coarser mesh of k-points may change the gradient by up to a quarter, or by 0.04 × 10²¹ V/m² where it is small."]}, "run_times": {"this_property": ["r²SCAN single point with electric field gradients (8 atoms, 2,904 k-points): 13 s on 16 vCPUs (AMD EPYC).", "r²SCAN single point with electric field gradients (8 atoms, 1,452 k-points): 26 s on 4 vCPUs (AMD EPYC).", "Together these used 5.2 vCPU-minutes."]}}